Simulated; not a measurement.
{"formula": "SrCaLaBiO6", "space_group": "Pc", "property": "infrared spectrum", "method": {"name": "r²SCAN, from the harmonic vibrations at Γ and the Born charges", "program": "dft", "known_error": "In our tests of r²SCAN on 200 measured infrared and Raman lines of 41 crystals, half of the frequencies were within 1.6% and nine in ten within 7%, soft ones worst, but no intensity was compared with a measurement."}, "notes": ["By symmetry, the optical modes are 28A′ + 29A″, seen in both Raman and infrared spectra.", "Only a few kinds of bond are examined in naming a mode's motion, so it may also stretch others.", "The lines are at their harmonic, transverse frequencies. Stability away from Γ wasn't calculated. Intensities are areas, averaged over directions and for a mole of the formula as it's written. A relative one has the largest as 100. Brackets give the direction of the field that is absorbed. Only the main shares of the kinetic energy are given.", "r²SCAN can greatly overstate the polar distortion of a salt of Pb or Bi, and the frequencies and the static permittivity may then be well off.", "The values leave out spin–orbit coupling.", "The remaining notes are on the crystal's structure and ground state.", "The gap in r²SCAN is typically 20 to 30% too narrow, by our tests."], "values": {"infrared_active_lines": 57, "strongest_line_cm-1": 334, "its_intensity_km_per_mol": 832, "total_intensity_km_per_mol": 7370, "highest_polar_longitudinal_frequency_cm-1": 618, "lines": [{"frequency_cm-1": 69, "symmetry": "A″ (∥ b)", "relative_intensity": 1, "raman_active": true, "kinetic_energy": "Bi 40%, La 25%, O 19%"}, {"frequency_cm-1": 85, "symmetry": "A′ (⊥ b)", "relative_intensity": 13, "raman_active": true, "kinetic_energy": "Bi 47%, O 27%", "motion": "shifts BiO₆ groups"}, {"frequency_cm-1": 95, "symmetry": "A′ (⊥ b)", "relative_intensity": 7, "raman_active": true, "kinetic_energy": "La 69%, O 16%"}, {"frequency_cm-1": 96, "symmetry": "A″ (∥ b)", "relative_intensity": 0, "raman_active": true, "kinetic_energy": "La 75%"}, {"frequency_cm-1": 106, "symmetry": "A″ (∥ b)", "relative_intensity": 3, "raman_active": true, "kinetic_energy": "Sr 69%, O 21%"}, {"frequency_cm-1": 111, "symmetry": "A′ (⊥ b)", "relative_intensity": 2, "raman_active": true, "kinetic_energy": "La 41%, Sr 32%, O 20%"}, {"frequency_cm-1": 113, "symmetry": "A′ (⊥ b)", "relative_intensity": 2, "raman_active": true, "kinetic_energy": "Sr 41%, La 23%, O 20%"}, {"frequency_cm-1": 115, "symmetry": "A′ (⊥ b)", "relative_intensity": 18, "raman_active": true, "kinetic_energy": "Sr 71%, O 18%"}, {"frequency_cm-1": 120, "symmetry": "A″ (∥ b)", "relative_intensity": 0, "raman_active": true, "kinetic_energy": "Sr 47%, Bi 34%"}, {"frequency_cm-1": 121, "symmetry": "A″ (∥ b)", "relative_intensity": 0, "raman_active": true, "kinetic_energy": "La 34%, Bi 30%, O 19%"}, {"frequency_cm-1": 129, "symmetry": "A″ (∥ b)", "relative_intensity": 5, "raman_active": true, "kinetic_energy": "Bi 35%, O 19%, La 19%"}, {"frequency_cm-1": 133, "symmetry": "A′ (⊥ b)", "relative_intensity": 13, "raman_active": true, "kinetic_energy": "La 30%, Bi 29%, Sr 22%"}, {"frequency_cm-1": 143, "symmetry": "A′ (⊥ b)", "relative_intensity": 33, "raman_active": true, "kinetic_energy": "Sr 28%, La 24%, O 22%"}, {"frequency_cm-1": 144, "symmetry": "A″ (∥ b)", "relative_intensity": 9, "raman_active": true, "kinetic_energy": "La 66%"}, {"frequency_cm-1": 153, "symmetry": "A″ (∥ b)", "relative_intensity": 11, "raman_active": true, "kinetic_energy": "Sr 69%, Bi 19%"}, {"frequency_cm-1": 168, "symmetry": "A″ (∥ b)", "relative_intensity": 0, "raman_active": true, "kinetic_energy": "O 69%, La 17%", "motion": "turns BiO₆ groups"}, {"frequency_cm-1": 190, "symmetry": "A′ (⊥ b)", "relative_intensity": 0, "raman_active": true, "kinetic_energy": "O 59%, Sr 25%, La 15%", "motion": "turns BiO₆ groups"}, {"frequency_cm-1": 195, "symmetry": "A″ (∥ b)", "relative_intensity": 5, "raman_active": true, "kinetic_energy": "O 79%", "motion": "bends BiO₆ groups"}, {"frequency_cm-1": 208, "symmetry": "A″ (∥ b)", "relative_intensity": 14, "raman_active": true, "kinetic_energy": "Ca 53%, O 39%"}, {"frequency_cm-1": 212, "symmetry": "A′ (⊥ b)", "relative_intensity": 6, "raman_active": true, "kinetic_energy": "O 81%", "motion": "turns BiO₆ groups"}, {"frequency_cm-1": 219, "symmetry": "A″ (∥ b)", "relative_intensity": 2, "raman_active": true, "kinetic_energy": "O 88%", "motion": "turns BiO₆ groups"}, {"frequency_cm-1": 223, "symmetry": "A′ (⊥ b)", "relative_intensity": 44, "raman_active": true, "kinetic_energy": "O 63%, Bi 22%", "motion": "bends BiO₆ groups"}, {"frequency_cm-1": 233, "symmetry": "A′ (⊥ b)", "relative_intensity": 3, "raman_active": true, "kinetic_energy": "Ca 67%, O 15%"}, {"frequency_cm-1": 237, "symmetry": "A′ (⊥ b)", "relative_intensity": 58, "raman_active": true, "kinetic_energy": "O 62%, Ca 21%", "motion": "bends BiO₆ groups"}, {"frequency_cm-1": 242, "symmetry": "A″ (∥ b)", "relative_intensity": 2, "raman_active": true, "kinetic_energy": "O 80%", "motion": "bends BiO₆ groups"}, {"frequency_cm-1": 257, "symmetry": "A″ (∥ b)", "relative_intensity": 13, "raman_active": true, "kinetic_energy": "O 69%"}, {"frequency_cm-1": 257, "symmetry": "A′ (⊥ b)", "relative_intensity": 2, "raman_active": true, "kinetic_energy": "Ca 40%, O 38%"}, {"frequency_cm-1": 263, "symmetry": "A′ (⊥ b)", "relative_intensity": 1, "raman_active": true, "kinetic_energy": "Ca 52%, O 37%"}, {"frequency_cm-1": 266, "symmetry": "A″ (∥ b)", "relative_intensity": 6, "raman_active": true, "kinetic_energy": "Ca 57%, O 34%"}, {"frequency_cm-1": 270, "symmetry": "A′ (⊥ b)", "relative_intensity": 2, "raman_active": true, "kinetic_energy": "O 93%", "motion": "turns BiO₆ groups"}, {"frequency_cm-1": 271, "symmetry": "A″ (∥ b)", "relative_intensity": 21, "raman_active": true, "kinetic_energy": "Ca 46%, O 35%"}, {"frequency_cm-1": 285, "symmetry": "A″ (∥ b)", "relative_intensity": 58, "raman_active": true, "kinetic_energy": "O 56%, Ca 28%"}, {"frequency_cm-1": 310, "symmetry": "A″ (∥ b)", "relative_intensity": 45, "raman_active": true, "kinetic_energy": "O 82%", "motion": "bends BiO₆ groups"}, {"frequency_cm-1": 314, "symmetry": "A′ (⊥ b)", "relative_intensity": 26, "raman_active": true, "kinetic_energy": "O 47%, Ca 41%"}, {"frequency_cm-1": 320, "symmetry": "A′ (⊥ b)", "relative_intensity": 38, "raman_active": true, "kinetic_energy": "O 91%", "motion": "bends BiO₆ groups"}, {"frequency_cm-1": 324, "symmetry": "A′ (⊥ b)", "relative_intensity": 74, "raman_active": true, "kinetic_energy": "O 85%", "motion": "bends BiO₆ groups"}, {"frequency_cm-1": 330, "symmetry": "A″ (∥ b)", "relative_intensity": 1, "raman_active": true, "kinetic_energy": "O 94%", "motion": "bends BiO₆ groups"}, {"frequency_cm-1": 334, "symmetry": "A′ (⊥ b)", "relative_intensity": 100, "raman_active": true, "kinetic_energy": "O 84%", "motion": "bends BiO₆ groups"}, {"frequency_cm-1": 354, "symmetry": "A″ (∥ b)", "relative_intensity": 11, "raman_active": true, "kinetic_energy": "O 83%", "motion": "bends BiO₆ groups"}, {"frequency_cm-1": 368, "symmetry": "A′ (⊥ b)", "relative_intensity": 2, "raman_active": true, "kinetic_energy": "O 99%", "motion": "bends BiO₆ groups"}, {"frequency_cm-1": 375, "symmetry": "A′ (⊥ b)", "relative_intensity": 3, "raman_active": true, "kinetic_energy": "O 99%", "motion": "bends BiO₆ groups"}, {"frequency_cm-1": 379, "symmetry": "A″ (∥ b)", "relative_intensity": 5, "raman_active": true, "kinetic_energy": "O 98%", "motion": "bends BiO₆ groups"}, {"frequency_cm-1": 407, "symmetry": "A′ (⊥ b)", "relative_intensity": 0, "raman_active": true, "kinetic_energy": "O 96%", "motion": "bends BiO₆ groups"}, {"frequency_cm-1": 413, "symmetry": "A″ (∥ b)", "relative_intensity": 4, "raman_active": true, "kinetic_energy": "O 90%", "motion": "bends BiO₆ groups"}, {"frequency_cm-1": 446, "symmetry": "A″ (∥ b)", "relative_intensity": 0, "raman_active": true, "kinetic_energy": "O 94%", "motion": "bends BiO₆ groups"}, {"frequency_cm-1": 470, "symmetry": "A′ (⊥ b)", "relative_intensity": 5, "raman_active": true, "kinetic_energy": "O 99%", "motion": "stretches Bi–O antisymmetrically"}, {"frequency_cm-1": 485, "symmetry": "A′ (⊥ b)", "relative_intensity": 3, "raman_active": true, "kinetic_energy": "O 99%", "motion": "stretches Bi–O antisymmetrically"}, {"frequency_cm-1": 494, "symmetry": "A″ (∥ b)", "relative_intensity": 2, "raman_active": true, "kinetic_energy": "O 99%", "motion": "stretches Bi–O antisymmetrically"}, {"frequency_cm-1": 508, "symmetry": "A″ (∥ b)", "relative_intensity": 23, "raman_active": true, "kinetic_energy": "O 94%", "motion": "stretches Bi–O antisymmetrically"}, {"frequency_cm-1": 508, "symmetry": "A′ (⊥ b)", "relative_intensity": 37, "raman_active": true, "kinetic_energy": "O 96%", "motion": "stretches Bi–O antisymmetrically"}, {"frequency_cm-1": 515, "symmetry": "A′ (⊥ b)", "relative_intensity": 30, "raman_active": true, "kinetic_energy": "O 95%", "motion": "stretches Bi–O antisymmetrically"}, {"frequency_cm-1": 516, "symmetry": "A″ (∥ b)", "relative_intensity": 60, "raman_active": true, "kinetic_energy": "O 94%", "motion": "stretches Bi–O antisymmetrically"}, {"frequency_cm-1": 539, "symmetry": "A″ (∥ b)", "relative_intensity": 4, "raman_active": true, "kinetic_energy": "O 94%", "motion": "stretches Bi–O antisymmetrically"}, {"frequency_cm-1": 540, "symmetry": "A′ (⊥ b)", "relative_intensity": 57, "raman_active": true, "kinetic_energy": "O 95%", "motion": "stretches Bi–O antisymmetrically"}, {"frequency_cm-1": 576, "symmetry": "A″ (∥ b)", "relative_intensity": 0, "raman_active": true, "kinetic_energy": "O 98%", "motion": "stretches Bi–O antisymmetrically"}, {"frequency_cm-1": 609, "symmetry": "A″ (∥ b)", "relative_intensity": 0, "raman_active": true, "kinetic_energy": "O 100%", "motion": "stretches Bi–O symmetrically"}, {"frequency_cm-1": 610, "symmetry": "A′ (⊥ b)", "relative_intensity": 0, "raman_active": true, "kinetic_energy": "O 100%", "motion": "stretches Bi–O symmetrically"}]}, "structure": {"cell": {"a": 5.848, "b": 6.068, "c": 10.244, "beta": 124.91}, "sites": [["Sr", "2a", 0, 0.2026, 0], ["Ca", "2a", 0.2636, 0.2455, 0.7499], ["La", "2a", 0.5267, 0.3075, 0.497], ["Bi", "2a", 0.7635, 0.2472, 0.2504], ["O", "2a", 0.1213, 0.2057, 0.4868], ["O", "2a", 0.4259, 0.301, 0.013], ["O", "2a", 0.5271, 0.0657, 0.3085], ["O", "2a", 0.632, 0.474, 0.8147], ["O", "2a", 0.8737, 0.0463, 0.6877], ["O", "2a", 0.9993, 0.4439, 0.201]], "relaxed_in": "r²SCAN", "starting_structure": "a calculated one from the Materials Project"}, "ground_state": {"method": "r²SCAN", "program": "dft", "energy_above_hull_meV_per_atom": 0, "magnetic_order": "none"}, "notes_on_the_results": {"notes": ["The Born charges, as means over directions and each element's atoms, are 2.47 for Sr, 2.66 for Ca, 4.11 for La, 4.47 for Bi and −2.28 for O. A line's dipole needn't follow from the mean Born charges, since their principal values run from −3.33 to −1.62 for O."]}, "run_times": {"this_property": ["r²SCAN DFPT Γ-point phonons, permittivity and Born charges with their ground state (20 atoms, 36 k-points, further k-points of its own for the field's response): 57 s on 16 vCPUs (AMD EPYC)."]}}